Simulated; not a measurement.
{"formula": "Ba4CuGa4", "space_group": "P4_2/nmc", "property": "a calculation that gave no result", "of": {"calculation": "magnetocrystalline anisotropy", "settings": {"functional": "r2SCAN", "self-consistent": false}}, "method": {"name": "magnetocrystalline anisotropy, for the crystal as relaxed in r²SCAN", "program": "dft"}, "caution": "The crystal's structure or ground state is in some doubt; see the notes after the results.", "structure": {"origin_choice": 2, "cell": {"a": 9.515, "c": 6.37}, "sites": [["Ba", "8g", 0.25, 0.0465, 0.0859], ["Cu", "2a", 0.75, 0.25, 0.75], ["Ga", "8g", 0.25, 0.6019, 0.6051]], "relaxed_in": "r²SCAN", "starting_structure": "a calculated one from the Alexandria database"}, "ground_state": {"method": "r²SCAN", "program": "dft", "energy_above_hull_meV_per_atom": 59, "magnetic_order": "ferromagnetic", "kind_of_order_is_decided_in_this_method": false}, "notes_on_the_results": {"notes": ["The anisotropy is not settled, since the spins' response to spin–orbit coupling could not be solved.", "The remaining notes are on the crystal's structure and ground state.", "The magnetic order is undecided, since a rougher run with opposed spins, which are slight within the atomic spheres, ended near or below parallel spins and wasn't followed up. DFT often gives a metal weak moments that the real one lacks, so this one's may not be real."]}, "run_times": {"this_calculation": ["r²SCAN single point with force-theorem magnetic anisotropy, stopped by an error (18 atoms, 64 k-points, spin-polarised): 2.4 min on 16 vCPUs (Intel Xeon)."]}}